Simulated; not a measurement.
{"formula": "Ga7AlAs8", "space_group": "F-43m", "property": "lattice thermal conductivity", "of": {"temperature_K": 600}, "method": {"name": "the phonons' Boltzmann equation with three-phonon, four-phonon and isotope scattering, and wave-like tunnelling between branches, on forces from r²SCAN", "program": "The DFT code, phono3py 4.13 and FourPhonon 1.3, with our own scripts for the force constants", "known_error": "In our test of r²SCAN near 300 K on 44 crystals that are bonded in three dimensions, it lay typically 13% above single crystals' measured values and 50% above polycrystals', and one in ten was off by a factor of 2."}, "notes": ["The conductivity is the ordered model's. Scattering by disorder is left out, so the disordered alloy's may be several times lower, above all where it mixes unlike masses.", "The conductivity is a mean over directions, for the perfect lattice as it is at 0 K, whether or not that survives to this temperature.", "The force constants were fitted to the forces in 54 randomly displaced supercells, with Born charges found by perturbation theory with r²SCAN.", "The strongest bonds set the cubic forces' share, which says little of a loosely held atom.", "The carriers' medians are weighted by the heat that each mode carries, and that of the free path needn't be the product of the other two. These medians follow whichever modes still carry the heat, so more scattering can raise them.", "Branches are counted from the lowest at each wavevector.", "The phonons' mesh has 343 wavevectors, and a listed mode's share of the heat is that of all its equivalent wavevectors together. The modes nearest Γ also stand for the longer waves that the mesh misses, so their shares, and those of the lowest frequencies, depend on the mesh. The four-phonon rates are sampled at random, so the lifetime and share of a mode that is scattered mostly that way can be far off.", "Tunnelling between branches is in the conductivity, and is left out of the shares of the heat and of the medians. Tunnelling isn't calculated again for any figure in grains, with one isotope or without four-phonon scattering.", "The grains' walls are taken to scatter every phonon.", "This cell is nearly made up of copies of a smaller one, whose branches it folds together, so tunnelling's share isn't settled. In our test, on structures that a learned potential relaxed and with its forces, practically pure MgO, Si and AlN in cells of 16 to 64 atoms got 11 to 25% less conductivity than in their own cells, and up to 22% of it counted as tunnelling, against under 1%.", "Wavevectors q are in the reciprocal axes of the conventional cell."], "structure": {"cell": {"a": 11.337}, "sites": [["Ga", "4a", 0, 0, 0], ["Ga", "24g", 0.0002, 0.25, 0.25], ["Al", "4b", 0.5, 0.5, 0.5], ["As", "16e", 0.3751, 0.3751, 0.3751], ["As", "16e", 0.875, 0.875, 0.875]], "relaxed_in": "r²SCAN", "starting_structure": "an ordered model of a disordered alloy, made by putting other elements into a structure from the Materials Project or the Crystallography Open Database and relaxing it with the learned potential PET-OMat"}, "values": {"conductivity_W_per_m_K": 15, "isotopically_pure_conductivity_W_per_m_K": 15, "conductivity_in_100_nm_grains_W_per_m_K": 7.2, "lattice_thermal_diffusivity_mm2_per_s": 8.4, "isochoric_heat_capacity_MJ_per_m3_K": 1.78, "heat_carriers": {"median_free_path_nm": 140, "median_speed_km_per_s": 2.6, "median_lifetime_ps": 46, "percent_of_heat_capacity_that_carries_half_the_heat": 1.2}, "frequency_below_which_heat_is_carried_cm-1": {"50%": 52, "90%": 110}, "percent_of_heat_by_frequency_cm-1": {"0 to 20": 8, "20 to 40": 12, "40 to 60": 38, "60 to 80": 18, "80 to 100": 9, "100 to 120": 8, "120 to 140": 1, "140 to 160": 1, "over 160": 5}, "percent_of_heat_by_branch": {"1": 27, "2": 19, "3": 20, "4": 6, "5": 1, "6": 1, "7 to 48": 26}, "modes_that_carry_the_most_heat": [{"branch": 3, "at": "q = (2/7, 0, 0)", "equivalent_wavevectors": 6, "frequency_cm-1": 40, "speed_km_per_s": 4.7, "lifetime_ps": 150, "percent_of_heat": 7.9}, {"branch": 3, "at": "q = (1/7, 1/7, 1/7)", "equivalent_wavevectors": 8, "frequency_cm-1": 40, "speed_km_per_s": 5.4, "lifetime_ps": 71, "percent_of_heat": 6.9}, {"branch": 1, "at": "q = (3/7, 1/7, 1/7)", "equivalent_wavevectors": 24, "frequency_cm-1": 40, "speed_km_per_s": 3.0, "lifetime_ps": 81, "percent_of_heat": 5.0}, {"branch": 1, "at": "q = (2/7, 2/7, 0)", "equivalent_wavevectors": 12, "frequency_cm-1": 29, "speed_km_per_s": 2.4, "lifetime_ps": 180, "percent_of_heat": 3.8}, {"branch": 2, "at": "q = (1/7, 1/7, 1/7)", "equivalent_wavevectors": 8, "frequency_cm-1": 20, "speed_km_per_s": 2.6, "lifetime_ps": 170, "percent_of_heat": 3.8}, {"branch": 1, "at": "q = (1/7, 1/7, 1/7)", "equivalent_wavevectors": 8, "frequency_cm-1": 20, "speed_km_per_s": 2.6, "lifetime_ps": 170, "percent_of_heat": 3.8}, {"branch": 1, "at": "q = (3/7, 3/7, 1/7)", "equivalent_wavevectors": 24, "frequency_cm-1": 43, "speed_km_per_s": 2.0, "lifetime_ps": 120, "percent_of_heat": 2.9}, {"branch": 4, "at": "q = (3/7, 1/7, 1/7)", "equivalent_wavevectors": 24, "frequency_cm-1": 69, "speed_km_per_s": 4.2, "lifetime_ps": 22, "percent_of_heat": 2.8}], "heat_capacity_weighted_anharmonic_linewidth_percent_of_frequency": 1.0, "cubic_forces_at_classical_thermal_displacements_percent_of_harmonic": 23, "four_phonon_percent_of_heat_carrying_phonons_scattering": 16, "tunnelling_percent_of_conductivity": null}, "ground_state": {"method": "r²SCAN", "program": "dft", "energy_above_hull_meV_per_atom": 1, "magnetic_order": "none"}, "notes_on_the_results": {"notes": ["The conductivity would be 22% higher without four-phonon scattering, and 1% lower in the relaxation-time approximation.", "Our own correction for the longest sound waves, which phono3py's mesh samples poorly, gives 13% of the conductivity.", "A separate calculation of its harmonic spectrum, by frozen waves, found no imaginary mode at its own wavevectors.", "The remaining notes are on the crystal's structure and ground state.", "At its size, the gap in r²SCAN is typically 20 to 40% too narrow, by our tests, and can be under half the real one."]}, "run_times": {"this_property": ["Drawing of randomly displaced supercells: 1 s on 4 vCPUs (AMD EPYC).", "r²SCAN single point, 6 runs (48 atoms, 4 k-points): 22 to 36 s each on 4 vCPUs (AMD EPYC), summing to 2.8 min.", "r²SCAN single point, 52 runs: from 11 s (48 atoms, 2×2×2 k-mesh) to 62 s (80 atoms, 12 k-points) on 16 vCPUs (AMD EPYC), summing to 20 min.", "r²SCAN DFPT permittivity and Born charges with their ground state (16 atoms, 4×4×4 k-mesh, 7×7×7 k-mesh for the density and further k-points of its own for the field's response): 45 s on 16 vCPUs (AMD EPYC).", "phono3py and FourPhonon, phonon Boltzmann transport with three-phonon scattering and randomly sampled four-phonon processes, after a fit of force constants to given forces (16 atoms, 343 three-phonon q-points): 54 s on 16 vCPUs (AMD EPYC).", "Together these used 5.9 vCPU-hours."]}}